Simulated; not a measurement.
{"formula": "Y2Pd3PtAl4", "space_group": "P-4m2", "property": "Bader charges", "method": {"name": "r²SCAN, with Bader's analysis of the density", "program": "our DFT code", "known_error": "In our tests on over 100 crystals, our DFT code's and VASP's mean charges of an element differed by 0.01 e in the median, and by about 0.3 e at most, in perchlorates, where our DFT code's match a calculation with all the electrons."}, "notes": ["Sites are numbered by element in the order of the structure's list, and are given only where an element's atoms differ by 0.05 e or more.", "A Bader charge is not an oxidation state: in a salt it's usually smaller, and in an alloy it also counts how the atoms share the space.", "Our own script averages the atoms' charges, and gives any maximum of the density on a bond between two like atoms of a non-metal or metalloid to those atoms.", "Electrons between the atoms, as in an electride, count as an atom's unless the density has a maximum there.", "The values leave out spin–orbit coupling."], "values": {"mean_charges_e": {"Y": 1.79, "Pd": -2.5, "Pt": -2.42, "Al": 1.59}, "charges_of_unlike_sites_e": {"Pd1": -1.55, "Pd2": -2.98, "Al1": 1.48, "Al2": 1.49, "Al3": 1.69}, "mean_basin_volumes_Å3": {"Y": 16.0, "Pd": 29.4, "Pt": 28.9, "Al": 8.6}}, "structure": {"cell": {"a": 4.253, "c": 10.148}, "sites": [["Y", "2g", 0, 0.5, 0.2464], ["Pd", "1a", 0, 0, 0], ["Pd", "2g", 0, 0.5, 0.6323], ["Pt", "1b", 0.5, 0.5, 0], ["Al", "1c", 0.5, 0.5, 0.5], ["Al", "1d", 0, 0, 0.5], ["Al", "2g", 0, 0.5, 0.8725]], "relaxed_in": "r²SCAN", "starting_structure": "a calculated one from the Alexandria database"}, "ground_state": {"method": "r²SCAN", "program": "our DFT code", "energy_above_hull_meV_per_atom": 60, "magnetic_order": "none"}, "run_times": {"this_property": ["Our DFT code, r²SCAN single point with Bader charges (10 atoms, 486 k-points): 30 s on 4 vCPUs (AMD EPYC)."]}}